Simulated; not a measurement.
{"formula": "ScMo2O7F", "space_group": "P2/c", "property": "refractive index and optical absorption", "method": {"name": "r²SCAN by independent particles, moved to HSE06's gap, without excitons, local fields, phonons or spin–orbit coupling", "program": "dft", "known_error": "In our tests on 54 crystals with direct gaps over 1.2 eV, it missed the refractive index measured below the gap by 3% on average, while Abbe numbers were about a quarter too high, and absorption near the edge was often only half the measured."}, "notes": ["The onsets share the error of HSE06's gap. In our tests on 25 oxides of early transition metals to which it gave 2 to 4 eV, HSE06 missed the measured gap, mostly an edge of absorption, by 0.4 eV on average, and was usually too wide.", "Coordinates of k are in the reciprocal axes of the conventional cell.", "The remaining notes are on the crystal's structure and ground state.", "The gap in r²SCAN is typically 20 to 30% too narrow, by our tests."], "structure": {"cell": {"a": 4.054, "b": 6.325, "c": 11.219, "beta": 90.32}, "sites": [["Sc", "2e", 0, 0.2154, 0.25], ["Mo", "4g", 0.0908, 0.3185, 0.5927], ["O", "2e", 0, 0.5608, 0.25], ["O", "4g", 0.0018, 0.3458, 0.069], ["O", "4g", 0.0153, 0.0574, 0.6325], ["O", "4g", 0.4875, 0.3334, 0.9046], ["F", "2f", 0.5, 0.2138, 0.25]], "relaxed_in": "r²SCAN", "starting_structure": "a guess, made by putting other elements into another crystal's structure, and relaxing or resizing it with learned potentials"}, "values": {"refractive_index_at_long_wavelengths": 2.14, "electronic_permittivity": 4.56, "refractive_index_at_589_nm": 2.21, "refractive_index_at_589_nm_by_polarisation": {"at 4° from a": 2.18, "along b": 2.21, "nearly perpendicular to the ab plane": 2.23}, "birefringence_at_long_wavelengths": 0.038, "birefringence_at_589_nm": 0.051, "abbe_number": 22, "onset_of_direct_absorption_at_1_per_μm_eV": 4.53, "onset_above_band_gap_eV": 0.57, "onset_of_direct_absorption_at_10_per_μm_eV": 4.77, "direct_absorption_at_589_nm_per_μm": 0, "efficiency_of_an_ideal_solar_cell_0.5_μm_thick_by_direct_absorption_percent": 0.0}, "ground_state": {"method": "r²SCAN", "program": "dft", "energy_above_hull_meV_per_atom": 0, "magnetic_order": "none"}, "notes_on_the_results": {"notes": ["Every transition is moved up by 1.05 eV, which makes the least direct gap 4.30 eV, as in HSE06. The band gap in HSE06 is 3.96 eV, and without phonons nothing is absorbed between the two.", "The transition across r²SCAN's least direct gap, at the zone-boundary point k = (0.5, 0, 0), is weak: its Kane energy 2|p|²/m is 0.04 eV, as a mean over polarisations. The first transition at that point whose mean Kane energy is 1 eV or more lies 0.91 eV higher.", "Some polarisation reaches 1 per μm at 4.50 eV, and at 4.82 eV all of them do, a spread of 0.32 eV. The first polarisation lies at 11° from c and the last at 4° from a, 83° apart.", "Up to 11 eV, the mean ε₂, smoothed, has peaks of 10 at 5.9 eV and 5.0 at 9.4 eV."]}, "run_times": {"this_property": ["HSE06 single point with band energies, 2 runs (22 atoms, 30 k-points): 25 s (bands at 6 k-points) and 28 s (bands at 1 k-point) on 16 vCPUs (AMD EPYC).", "r²SCAN single point with independent-particle optics, 2 runs (22 atoms, 60 k-points): 30 s (1 k-point for the optics, 64 empty bands) and 8.1 min (94 empty bands) on 4 vCPUs (AMD EPYC).", "Together these used 48 vCPU-minutes."]}}